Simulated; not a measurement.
{"step": "Al(N(CH3)2)(Me-amd)* → Al(Me-amd)* + N(CH3)2*", "abbreviations": {"Me-amd": "N,N'-dimethylacetamidinate, C4H9N2"}, "face": "NiAl(110)", "about": "Part of a network of reactions for the thermal atomic layer deposition of NiAl on itself. The slab was cut from the crystal at rev-vdW-DF2's lattice (a = 2.881 Å), and is 6.2 Å thick, with its lowest 50% of atoms held and Al and Ni outermost. In rev-vdW-DF2 it had the lowest surface energy of 8 endings of 5 low-index faces that aren't polar, each in its smallest cell, at chemical potentials midway between those of the film's equilibria with its two neighbouring solids. In rev-vdW-DF2's tests of this slab with Cl, CO and an adatom, a finer k-mesh than the energies' moved an energy of adsorption by up to 0.02 eV (1.2%), a wider cell (where the site was the same) by 0.01 eV (1.1%), and more held layers by 0.04 eV (2.9%), where the percentages are of those energies' mean size.", "method": "Plane-wave PAW DFT in our DFT code. rev-vdW-DF2 made the structures and vibrations, from starts that learned potentials proposed, and r²SCAN+rVV10, optB88-vdW and RPBE are single points on those structures. optB88-vdW is close kin to rev-vdW-DF2, so their agreement shows little, and RPBE has no dispersion, so it binds large fragments too weakly. A star marks what is adsorbed. Each fragment is alone in its cell on a clean face, where a film that grows is crowded and rough. Energies are electronic, with no zero-point energy unless they say so. The slab is Al56Ni56, with its lowest 56 atoms held, in a cell of 1.64 nm² by 25 Å, with a dipole correction. Its k-mesh is 2×2 shifted for structures and 3×3 for energies, which are extrapolated from a Gaussian smearing of 0.2 eV. Each energy had a search for lower electronic states. rev-vdW-DF2's also tested for a magnet, and the other methods have spin only where it found one. Wavenumbers are with the slab held still, so by the reduced mass the stretch of a bond to one of its atoms is too low, by up to about half where that atom is much the lighter. Reactants and products are each at their lowest found, and apart, from runs that aren't among those timed here. Atoms count as bonded within 1.22 times the sum of their covalent radii plus 0.1 Å, and hollows of different stacking aren't told apart.", "search": "The learned potential PET-MAD began 18 scans and 40 guesses with the bonds half made, and refined the lowest, which it also tried at 24 other places. Another learned potential climbed from 32 copies of the lowest tops. DFT tried 3 of the lowest paths, and a lower one may exist. Moves between sites and conformers are taken to be faster than the step. One calculator jumped between all these structures, which is the likely cause of any warning on its trajectory's energy.", "known_errors": ["Against 15 barriers of small molecules on Ru, Rh, Ir and NiAl, derived from measurements (three are those of functionals that match molecular beams, one of them RPBE), the mean absolute error was 0.41 eV (46% of the mean size) in rev-vdW-DF2, 0.50 (55%) in r²SCAN+rVV10, 0.35 (39%) in optB88-vdW and 0.16 (18%) in RPBE. On average rev-vdW-DF2 put the 7 from the gas 0.56 eV (77%) too low, the 5 splittings on the surface 0.29 eV (31%) too low and the 3 recombinations 0.28 eV (22%) too high. In rev-vdW-DF2, 29 differences between them of over 0.2 eV (0.87 on average) were 58% off, and 86% had the right sign. So rev-vdW-DF2 missed our pass mark (0.2 eV and 25%, with differences under 50% off and 85% right in sign). RPBE met it. Trends between faces are barely tested. No measured case had a halogen, a precursor or a large ligand, or was on Mo or a silicide.", "In all 26 whole reactions that were checked against tabulated enthalpies (of metal halides, carbonyls and RuO₄), all four methods put the way from the gaseous precursor to the film too far uphill, by a mean 1.6 to 1.9 eV a molecule (47% to 57% of the mean size). Their spread doesn't show this error, and how it's shared among the steps is unknown.", "A random 162 steps were searched again on PET-MAD alone, about three times as hard and from another seed. In rev-vdW-DF2 its top was over 0.1 eV lower (about 14% of a typical barrier) in 24, and that much higher in 11. Only 10 of the lower ones were converged saddles that lead to the products, and those were at most 0.5 eV lower.", "As a test of the program alone, VASP made r²SCAN+rVV10 single points on the same structures for 1099 steps of smaller fragments without spin. Its barriers differed from our DFT code's by a mean 0.004 eV (0.6% of their mean size), and by at most 0.03."], "outcome": "The top is a saddle that was converged on DFT's forces, with a negative curvature along its mode. DFT relaxations from its two sides gave the structures before and after it. Those could stop at 0.05 eV/Å, so either may be a shelf and no true minimum.", "top_above_the_reactants_eV": {"rev-vdW-DF2": 1.06, "r²SCAN+rVV10": 1.11, "optB88-vdW": 1.09, "RPBE": 0.87, "range": "0.24 eV, 23% of their mean size (0.05 eV without RPBE)"}, "reaction_energy_eV": {"rev-vdW-DF2": 0.89, "r²SCAN+rVV10": 0.91, "optB88-vdW": 0.94, "RPBE": 0.71, "range": "0.23 eV, 27% of their mean size (0.05 eV without RPBE)", "signs": "agree"}, "rates": {"about": "By transition-state theory, at kT/h over the highest in free energy of the top and the two sides, with no tunnelling, diffusion or count of equivalent paths. Where two fragments meet, a constant is per site, and is to be multiplied by both coverages. The adsorbate's atoms vibrate harmonically on a rigid slab, with imaginary modes and those under 50 cm⁻¹ raised to that, which understates the entropy of what is loosely bound.", "°C": [200, 300, 400], "forward": {"rev-vdW-DF2_zero_point_change_to_the_top_eV": -0.06, "rev-vdW-DF2_prefactor_over_the_top_at_300_°C_per_s": "1.8e+13", "log10_rate_constant_per_s": {"rev-vdW-DF2": [2.5, 4.4, 5.8], "r²SCAN+rVV10": [2.0, 4.0, 5.4], "optB88-vdW": [2.2, 4.2, 5.6], "RPBE": [4.5, 6.1, 7.2], "range": [2.5, 2.1, 1.8], "range_without_RPBE": [0.5, 0.4, 0.4]}}, "backward": {"rev-vdW-DF2_zero_point_change_to_the_top_eV": -0.01, "rev-vdW-DF2_prefactor_over_the_top_at_300_°C_per_s": "4.2e+12", "log10_rate_constant_per_s": {"rev-vdW-DF2": [10.9, 11.2, 11.5], "r²SCAN+rVV10": [10.7, 11.0, 11.3], "optB88-vdW": [11.2, 11.4, 11.6], "RPBE": [11.0, 11.3, 11.5], "range": [0.5, 0.4, 0.3], "range_without_RPBE": [0.5, 0.4, 0.3]}}}, "in_rev-vdW-DF2": {"apart": {"Al(N(CH3)2)(Me-amd)*": "Al to 2 Al and 2 Ni; N to 1 Al", "Al(Me-amd)*": "Al to 2 Al and 2 Ni", "N(CH3)2*": "N to 2 Al"}, "along_the_path": {"before": {"eV_against_the_top_on_the_structures_mesh": -1.05, "parting_Al1–N6_Å": 1.94, "bonded": "Al to 2 Al and 2 Ni; N to 1 Al"}, "top": {"eV_against_the_top_on_the_structures_mesh": 0.0, "parting_Al1–N6_Å": 4.08, "bonded": "Al to 2 Al and 2 Ni; N to 1 Al"}, "after": {"eV_against_the_top_on_the_structures_mesh": -0.16, "parting_Al1–N6_Å": 4.64, "bonded": "Al to 2 Al and 2 Ni; N to 1 Al and 1 Ni"}}, "at_the_top": {"bonds_to_the_slab_Å": {"Al1–Ni(s)": [2.39, 2.4], "Al1–Al(s)": [2.83, 2.85], "N6–Al(s)": [1.87]}, "own_bonds_Å": {"C2–N6": 1.45, "N6–C7": 1.45, "Al1–N15": 1.93, "C11–N15": 1.45, "Al1–C16": 2.35, "N15–C16": 1.34, "C16–C17": 1.49, "Al1–N21": 1.93, "C16–N21": 1.34, "N21–C22": 1.45}, "bader_charge_e": 0.28, "bader_charges_e": {"Al1": 1.84, "C2": 0.33, "N6": -1.31, "C7": 0.34, "C11": 0.36, "N15": -1.37, "C16": 0.98, "C17": 0.01, "N21": -1.38, "C22": 0.37}, "work_function_eV": {"clean": 4.87, "with_it": 3.65}, "d_band_centre_of_the_bonded_atoms_when_clean_eV": -1.54, "largest_move_of_a_slab_atom_Å": 0.26, "wavenumbers_cm-1": "19i 18i 33 41 45 80 88 103 104 108 124 131 152 157 196 202 227 244 250 258 279 319 323 494 499 552 578 586 797 929 930 1009 1033 1061 1062 1087 1103 1104 1126 1138 1139 1213 1252 1348 1376 1382 1397 1401 1403 1416 1417 1425 1426 1441 1443 1444 1445 1446 1495 1505 2831 2843 2883 2891 2898 2901 2931 2945 2948 2949 2955 2993 3000 3015 3054", "structure_Å": "Al1 0.00 0.00 1.81; C2 4.28 1.00 2.87; H3 4.25 1.94 2.29; H4 3.48 1.06 3.64; H5 5.25 0.95 3.40; N6 4.08 -0.15 2.01; C7 4.07 -1.37 2.80; H8 3.32 -1.30 3.61; H9 3.83 -2.24 2.17; H10 5.06 -1.55 3.27; C11 0.56 -2.43 3.83; H12 1.39 -2.51 4.55; H13 0.82 -3.06 2.96; H14 -0.35 -2.87 4.29; N15 0.34 -1.08 3.37; C16 0.06 -0.03 4.16; C17 0.06 -0.05 5.65; H18 0.65 -0.89 6.05; H19 -0.97 -0.14 6.03; H20 0.47 0.89 6.05; N21 -0.26 1.03 3.41; C22 -0.52 2.36 3.92; H23 -1.36 2.37 4.63; H24 0.37 2.79 4.42; H25 -0.78 3.01 3.08; Al(s) -1.27 1.72 -0.08; Al(s) 1.17 -1.73 -0.10; Ni(s) 1.09 0.81 -0.16; Ni(s) -1.19 -0.79 -0.12; Al(s) 3.43 0.00 0.25"}}, "notes": ["Whatever has over nine atoms other than H is in a wider cell than the rest. Each energy is taken against its own cell's clean slab."], "run_times": ["a search for a fragment's poses with the learned potential PET-MAD (137 atoms): 1,032 s on 16 vCPUs (AMD EPYC).", "a search for a step's saddles with the learned potential PET-MAD (137 atoms): 1,337 s on 16 vCPUs (AMD EPYC).", "rev-vdW-DF2 search for a saddle and its ends in our DFT code, with the learned potential PET-MAD choosing the steps, 2 runs (137 atoms): 904 to 10,989 s each on 16 vCPUs (AMD EPYC, Intel Xeon).", "rev-vdW-DF2 relaxation of a slab in our DFT code (112 atoms): 39 s on 16 vCPUs (AMD EPYC).", "rev-vdW-DF2 single point on a slab in our DFT code, with a search for lower electronic states, 3 runs (112 to 137 atoms): 30 to 667 s each on 16 vCPUs (AMD EPYC, Intel Xeon).", "r²SCAN+rVV10 single point on a slab in our DFT code, with a search for lower electronic states, 2 runs (112 to 137 atoms): 181 to 354 s each on 16 vCPUs (AMD EPYC).", "optB88-vdW single point on a slab in our DFT code, with a search for lower electronic states, 2 runs (112 to 137 atoms): 49 to 282 s each on 16 vCPUs (AMD EPYC, Intel Xeon).", "RPBE single point on a slab in our DFT code, with a search for lower electronic states, 2 runs (112 to 137 atoms): 39 to 129 s each on 16 vCPUs (AMD EPYC, Intel Xeon).", "searches for saddles and their ends with a learned potential, and not DFT (137 atoms): 37 s on one shared H100.", "rev-vdW-DF2 force constants of an adsorbate by finite differences in our DFT code, 5 runs (137 atoms): 901 to 2,646 s each on 16 vCPUs (AMD EPYC, Intel Xeon)."]}